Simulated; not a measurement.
{"formula": "NiInPuO6", "space_group": "P-31c", "property": "altermagnetism and spin splitting", "method": {"name": "r²SCAN+U (U = 2.4 eV on Ni and 1 eV on Pu)", "program": "dft", "known_error": "Its classing of a given order agreed with a second analysis for all 137 antiferromagnets in our tests, so it is as sure as the calculated order and structure."}, "notes": ["The values leave out spin–orbit coupling.", "The remaining notes are on the crystal's structure and ground state.", "The moments on plutonium are the spins alone, without the orbital moment, which opposes the spin and is usually as large or larger. The real moments on plutonium, and their order, may be quite different, or they may vanish.", "In our tests on oxides, the gap in r²SCAN with a U missed measured ones by 0.5 eV on average, and was about as often too wide as too narrow.", "With spin–orbit coupling a gap in r²SCAN+U is usually too narrow, so it needn't be nearer the real one than the gap without.", "r²SCAN+U can choose the wrong magnetic order, or give one to a crystal that really has none."], "values": {"is_altermagnet": false, "largest_spin_moment_within_a_sphere_μB": 1.67}, "structure": {"cell": {"a": 5.182, "c": 9.406}, "sites": [["Ni", "2c", "1/3", "2/3", 0.25], ["In", "2b", 0, 0, 0], ["Pu", "2d", "2/3", "1/3", 0.25], ["O", "12i", 0.0068, 0.3477, 0.6322]], "relaxed_in": "r²SCAN+U (U = 2.4 eV on Ni and 1 eV on Pu)", "starting_structure": "a calculated one from the Alexandria database"}, "ground_state": {"method": "r²SCAN+U", "program": "dft", "energy_above_hull_meV_per_atom": 138, "magnetic_order": "antiferromagnetic"}, "notes_on_the_results": {"notes": ["In the calculated order, spins are opposed in all of the Ni–Pu pairs at 2.99 Å. The real crystal's pattern can be another.", "It isn't an altermagnet, since an inversion takes one spin's atoms to the other's, which makes the two spins' bands the same at every k-point. None of the orders that were searched is one."]}}